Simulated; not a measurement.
{"formula": "YTaO4", "space_group": "C2/c", "property": "point defect", "of": {"defect": "Zr on Y's site"}, "method": {"name": "HSE06 supercell at one k-point, with the atoms held where r²SCAN left them after a search in PBEsol, and corrected for its size", "program": "VASP 6.6.1, with our DFT code for the band gap and the permittivities, and pydefect 0.10.1 for the correction", "known_error": "Twenty donors' levels were 0.13 eV from measured ones on average, but the eight deeper than 0.1 eV were 0.3 off and the worst 1.2."}, "notes": ["Charges from +1 to −1 were calculated, in a supercell of 60 atoms whose images lie 9.8 Å apart. There, at one mean-value k-point, away from Γ, VASP relaxed nine defect structures with PBEsol, and then, with r²SCAN, the best at each charge that the defect held. A relaxation stops, often at its first step in the second functional, once it is predicted to gain under 4 meV more in the first or 8 meV in the second, and that gain is counted. One that runs out of steps may have up to 50 meV left. The size correction (after Kumagai and Oba) uses a static permittivity of 13 to 29 by axis.", "VASP then ran HSE06 on four of the defect's structures and on the perfect cell, with the atoms held. Those are the states that were stable in r²SCAN or might become so, and the hybrid hasn't tested any other charge. The valence-band top is the perfect cell's highest level, moved by r²SCAN's step from its k-point to the true top, and the gap of 5.7 eV is HSE06's by our DFT code. These values leave out spin–orbit coupling, which hardly changes the ground state's gap.", "Where Zr has a partly filled d or f shell, its levels are less sure, since its structures and spins are r²SCAN's, and a hybrid too can misplace such a shell.", "Only the nearest neighbours are listed, so longer bonds may be left out.", "The remaining notes are on the crystal's structure and ground state.", "In a wide-gap oxide of Ti, V, Nb, Ta, Mo or W, the gap in r²SCAN is typically 0 to 15% below the measured edge of absorption, by our tests."], "caution": "Some of these results are doubtful; see the notes after them.", "values": {"host_band_gap_eV": 5.71, "stable_charges": [1, 0, -1], "transition_levels": [{"charges": "+1/0", "above_valence_band_eV": 5.03, "below_conduction_band_eV": 0.69}, {"charges": "0/-1", "above_valence_band_eV": 5.34, "below_conduction_band_eV": 0.38}]}, "structure": {"cell": {"a": 6.99, "b": 10.966, "c": 5.06, "beta": 130.65}, "sites": [["Y", "4e", 0, 0.1314, 0.25], ["Ta", "4e", 0, 0.6018, 0.25], ["O", "8f", 0.1575, 0.2903, 0.6607], ["O", "8f", 0.2426, 0.4686, 0.2118]], "relaxed_in": "r²SCAN", "starting_structure": "a calculated one from the Materials Project"}, "ground_state": {"method": "r²SCAN", "program": "our DFT code", "energy_above_hull_meV_per_atom": 0, "magnetic_order": "none"}, "notes_on_the_results": {"notes": ["As the Fermi level rises through the gap, the defect's charge goes from +1 to 0, then −1. (+1/0) lies 5.03 eV above the valence-band top and 0.69 eV below the conduction-band bottom. (0/−1) lies 5.34 eV above the valence-band top and 0.38 eV below the conduction-band bottom.", "Counting from the valence-band top, the study from r²SCAN's energies, in the same gap, has (+1/0) at 4.72 eV; (0/−1) unsettled at 5.51 eV. That study's energy at a charge of 0 isn't plain r²SCAN's, whose self-interaction tends to spread a carrier. The trapped electron's energy is taken from its orbital, as calculated in the same structure without that carrier.", "At a charge of +1, it has 8 O at 2.15 to 2.38 Å, where Y had 8 O at 2.29 to 2.45 Å. At a charge of 0, with one unpaired electron and 78% of the atoms' spin on one Zr, it has 8 O at 2.25 to 2.39 Å, where Y had 8 O at 2.29 to 2.45 Å. At a charge of −1, it has 8 O at 2.11 to 2.60 Å, where Y had 8 O at 2.29 to 2.45 Å.", "With self-interaction taken out, the study in r²SCAN traps an electron 0.99 eV from the conduction-band bottom, at a charge of 0. Methods can differ by half an eV or more on such a carrier, even on one structure.", "In the study in r²SCAN, the last electron at a charge of −1 is bound hardly more deeply, if at all, than one that traps itself in the perfect crystal, which gains 0.62 eV with its self-interaction avoided. So it may belong or pass to the host, and that charge may not be stable. In such a compound of Ta, HSE06's gap may be too wide as well as too narrow, and the levels' depths err with it.", "Another form of this crystal is 4 meV per atom lower, so this one may be unstable to a distortion that this supercell can't hold."]}, "run_times": {"this_property": ["Our DFT code, r²SCAN single point (12 atoms, 75 k-points): 8 s on 4 vCPUs (AMD EPYC).", "Our DFT code, HSE06 single point with band energies (12 atoms, 45 k-points, bands at 4 k-points): 39 s on 16 vCPUs (AMD EPYC).", "Our DFT code, r²SCAN single point with band energies (12 atoms, 147 k-points, bands at 4 k-points): 11 s on 4 vCPUs (AMD EPYC).", "Our DFT code, r²SCAN DFPT Γ-point phonons, permittivity and Born charges with their ground state (12 atoms, 75 k-points, further k-points of its own for the field's response): 18 s on 16 vCPUs (AMD EPYC).", "pydefect, finite-size charge corrections, 18 runs: 2 to 4 s each on 4 vCPUs (AMD EPYC), summing to 47 s.", "Its runs, timed or not, include those on the perfect crystal, and the semilocal search for the defect's structures."]}}